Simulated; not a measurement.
{"formula": "Sr2Cu4InGe3", "space_group": "P-4m2", "property": "Bader charges", "method": {"name": "r²SCAN, with Bader's analysis of the density", "program": "our DFT code", "known_error": "In our tests on over 100 crystals, our DFT code's and VASP's mean charges of an element differed by 0.01 e in the median, and by about 0.3 e at most, in perchlorates, where our DFT code's match a calculation with all the electrons."}, "notes": ["Sites are numbered by element in the order of the structure's list, and are given only where an element's atoms differ by 0.05 e or more.", "A Bader charge is not an oxidation state: in a salt it's usually smaller, and in an alloy it also counts how the atoms share the space.", "Our own script averages the atoms' charges, and gives any maximum of the density on a bond between two like atoms of a non-metal or metalloid to those atoms.", "Electrons between the atoms, as in an electride, count as an atom's unless the density has a maximum there."], "values": {"mean_charges_e": {"Sr": 1.37, "Cu": -0.29, "In": 0.09, "Ge": -0.56}, "charges_of_unlike_sites_e": {"Cu1": -0.17, "Cu2": -0.17, "Cu3": -0.41, "Ge1": -0.5, "Ge2": -0.59}, "mean_basin_volumes_Å3": {"Sr": 18.2, "Cu": 16.7, "In": 21.9, "Ge": 22.2}}, "structure": {"cell": {"a": 4.288, "c": 10.435}, "sites": [["Sr", "2g", 0, 0.5, 0.2365], ["Cu", "1a", 0, 0, 0], ["Cu", "1b", 0.5, 0.5, 0], ["Cu", "2g", 0, 0.5, 0.6438], ["In", "1c", 0.5, 0.5, 0.5], ["Ge", "1d", 0, 0, 0.5], ["Ge", "2g", 0, 0.5, 0.8794]], "relaxed_in": "r²SCAN", "starting_structure": "a calculated one from the Alexandria database"}, "ground_state": {"method": "r²SCAN", "program": "our DFT code", "energy_above_hull_meV_per_atom": 50, "magnetic_order": "none"}, "run_times": {"this_property": ["Our DFT code, r²SCAN single point with Bader charges (10 atoms, 486 k-points): 40 s on 4 vCPUs (AMD EPYC)."]}}